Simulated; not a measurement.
{"formula": "Nb14RuPt", "space_group": "Cmmm", "property": "electric field gradients and quadrupole couplings", "method": {"name": "r²SCAN", "program": "dft", "known_error": "These runs use's own PAW data, which differ from the ground state's."}, "notes": ["The gradients are for atoms at rest. Vzz is the tensor's principal value of largest size. A coupling is the size of eQVzz/h, for the isotope's tabulated quadrupole moment Q (Stone, IAEA, INDC(NDS)-0833, 2021). A site's number counts its element's sites in the structure's order.", "Spin–orbit coupling is left out, which can move the gradients at and beside Pt. In our tests it moved some heavy elements' by next to nothing, and Bi's in Bi₂Se₃ by over half.", "We haven't compared a gradient at Pt with measurement, so the known error doesn't cover it."], "caution": "Some of these results are doubtful; see the notes after them.", "values": {"sites": {"Nb1": {"Vzz_1e21_V_per_m2": 1.39, "asymmetry": 0.74, "isotope": "93Nb", "quadrupole_coupling_size_MHz": 10.7, "highest_NQR_line_MHz": 1.71}, "Nb2": {"Vzz_1e21_V_per_m2": null}, "Nb3": {"Vzz_1e21_V_per_m2": -0.95, "asymmetry": 0.24, "isotope": "93Nb", "quadrupole_coupling_size_MHz": 7.33, "highest_NQR_line_MHz": 1.22}, "Nb4": {"Vzz_1e21_V_per_m2": 1.62, "asymmetry": 0.25, "isotope": "93Nb", "quadrupole_coupling_size_MHz": 12.5, "highest_NQR_line_MHz": 2.07}, "Nb5": {"Vzz_1e21_V_per_m2": 4.32, "asymmetry": 0.79, "isotope": "93Nb", "quadrupole_coupling_size_MHz": 33.4, "highest_NQR_line_MHz": 5.27}, "Nb6": {"Vzz_1e21_V_per_m2": 1.17, "asymmetry": 0.68, "isotope": "93Nb", "quadrupole_coupling_size_MHz": 9.09, "highest_NQR_line_MHz": 1.46}, "Ru": {"Vzz_1e21_V_per_m2": 12.9, "asymmetry": 0.33, "isotope": "101Ru", "quadrupole_coupling_size_MHz": 143, "highest_NQR_line_MHz": 42.2}, "Pt": {"Vzz_1e21_V_per_m2": 16.6, "asymmetry": 0.59, "Vzz_axis": "along a"}}}, "structure": {"cell": {"a": 6.565, "b": 9.311, "c": 9.139}, "sites": [["Nb", "2a", 0, 0, 0], ["Nb", "2b", 0.5, 0, 0], ["Nb", "4e", 0.25, 0.25, 0], ["Nb", "4f", 0.25, 0.25, 0.5], ["Nb", "8n", 0, 0.2484, 0.2551], ["Nb", "8o", 0.2562, 0, 0.2564], ["Ru", "2c", 0.5, 0, 0.5], ["Pt", "2d", 0, 0, 0.5]], "relaxed_in": "r²SCAN", "starting_structure": "a calculated one from the Alexandria database"}, "ground_state": {"method": "r²SCAN", "program": "dft", "energy_above_hull_meV_per_atom": 32, "magnetic_order": "none"}, "notes_on_the_results": {"notes": ["In 10²¹ V/m², Vzz comes out as +0.56 (asymmetry 0.29) at Nb2. That isn't given as a value, since it changes much with the k-points.", "By Löwdin's projections in the DFT code, Pt's d orbitals hold 8.77 electrons, and dxy + dx²−y² − (dxz + dyz)/2 − dz² is −0.03, with z along the axis of Vzz. These counts move charge from anions to cations, so they compare only between sites with like neighbours, and to about 0.03 electron. A positive imbalance makes Vzz more positive, but uneven p orbitals, which aren't counted, often outweigh it.", "The gradient at Pt is what is left of large parts that cancel.", "At Nb1, Nb3, Nb4, Nb5, Nb6 and Ru, a coarser mesh of k-points may change the gradient by up to a quarter, or by 0.04 × 10²¹ V/m² where it is small."]}, "run_times": {"this_property": ["r²SCAN single point with electric field gradients (16 atoms, 847 k-points): 3.4 min on 4 vCPUs (Intel Xeon).", "r²SCAN single point with electric field gradients on a coarser k-mesh as a check (16 atoms, 360 k-points): 49 s on 4 vCPUs (Intel Xeon).", "r²SCAN single point (16 atoms, 800 k-points): 44 s on 16 vCPUs (AMD EPYC).", "Together these used 28 vCPU-minutes."]}}